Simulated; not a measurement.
{"formula": "Ba6Ag2Al", "space_group": "Immm", "property": "relaxed structure and formation energy", "method": {"name": "r²SCAN", "program": "dft", "known_error": "On alloys and other crystals with few anions or none in our tests, it missed measured formation enthalpies by 0.05 eV per atom and volumes by 1.5% on average. Its competing phases and elements may have used any of our builds. Put on one zero, their energies agreed within 0.13 meV per atom in nine of ten, but about one magnetic run in fifty ended in another state."}, "notes": ["The hull is built from a list of measured and predicted phases of these elements, in the same method. Most of those were relaxed by a learned potential and then loosely by DFT, which in a few left the potential's cell as it was.", "In our tests the cohesive energies of 22 transition metals missed by 0.4 eV per atom on average, and a compound carries its elements' errors in proportion.", "The states at the Fermi level are averaged over about 0.1 eV.", "A label such as Ba1 counts that element's sites, in the structure's order.", "The formation energy is relative to bcc Ba, fcc Ag and fcc Al.", "r²SCAN can give a metal moments that are too large, or that the real one lacks, and can choose the wrong order."], "structure": {"cell": {"a": 11.037, "b": 11.853, "c": 12.053}, "sites": [["Ba", "8l", 0, 0.323, 0.2466], ["Ba", "8m", 0.1899, 0, 0.1598], ["Ba", "8n", 0.2745, 0.3305, 0], ["Ag", "4g", 0, 0.1807, 0], ["Ag", "4i", 0, 0, 0.3823], ["Al", "2b", 0, 0.5, 0.5], ["Al", "2d", 0.5, 0, 0.5]], "relaxed_in": "r²SCAN", "before_relaxation": {"source": "a guess, made by putting other elements into a known structure and scaling its cell", "space_group": "Immm", "cell": {"a": 11.007, "b": 11.711, "c": 12.009}, "sites": [["Ba", "8l", 0, 0.3139, 0.2481], ["Ba", "8m", 0.1953, 0, 0.1657], ["Ba", "8n", 0.2737, 0.3261, 0], ["Ag", "4g", 0, 0.1681, 0], ["Ag", "4i", 0, 0, 0.3822], ["Al", "2b", 0, 0.5, 0.5], ["Al", "2d", 0.5, 0, 0.5]]}}, "values": {"formation_energy_eV_per_atom": -0.154, "energy_above_hull_meV_per_atom": 23, "cohesive_energy_eV_per_atom": 2.55, "band_gap_eV": 0.0, "states_at_fermi_level_per_eV_per_atom": 0.75, "unenhanced_sommerfeld_coefficient_mJ_per_K2_per_mol_of_atoms": 1.77, "density_g_per_cm3": 4.49, "volume_Å3_per_atom": 43.8, "magnetic_order": "ferromagnetic", "kind_of_order_is_decided_in_this_method": true, "net_moment_μB_per_formula_unit": 0.05, "dimensions_of_bonding": 3, "is_polar": false, "nearest_neighbours_Å": {"Ag–Ag": 2.84, "Ba–Ag": 3.4, "Ba–Al": 3.64}, "neighbours": {"Ba1": "2 Ag at 3.42 and 4.16 Å, 2 Al at 3.64 and 3.71 Å and 7 Ba at 4.17 to 4.34 Å", "Ba2": "3 Ag (1 at 3.40 and 2 at 3.56 Å), 10 Ba at 3.85 to 4.58 Å and 1 Al at 3.93 Å", "Ba3": "3 Ag (2 at 3.50 and 1 at 3.51 Å), 1 Al at 3.64 Å and 9 Ba at 4.02 to 4.58 Å", "Ag1": "8 Ba (2 at 3.42, 2 at 3.51 and 4 at 3.56 Å)", "Ag2": "1 Ag at 2.84 Å and 8 Ba (2 at 3.40, 4 at 3.50 and 2 at 4.16 Å)", "Al1": "8 Ba (4 at 3.71 and 4 at 3.93 Å)", "Al2": "8 Ba at 3.64 Å"}, "shortest_distances_of_other_pairs_Å": {"Ag–Al": 3.78}, "lowest_mixture_of_other_formulas": [{"formula": "BaAg", "space_group": "Pnma", "share_of_atoms": 0.444, "formation_energy_eV_per_atom": -0.267, "structure_is_from": "the Materials Project"}, {"formula": "Ba", "share_of_atoms": 0.356}, {"formula": "Ba4Al5", "space_group": "P6_3/mmc", "share_of_atoms": 0.2, "formation_energy_eV_per_atom": -0.292, "structure_is_from": "the Materials Project"}], "energy_above_that_mixture_meV_per_atom": 23}, "notes_on_the_results": {"notes": ["DFT reaches this structure both by itself and after a learned potential has taken the relaxation's first steps. No distortion of lower symmetry was looked for, except any that an order of spins or orbitals brings, so the crystal may be unstable against one.", "Another structure of this formula, one from Alexandria in space group Fmmm, lies 8 meV per atom below the crystal. That structure has a formation energy of −0.161 eV per atom and 44.6 Å³ per atom, and is listed with 9 atoms in its primitive cell. On its own mesh of k-points, that structure's gap is zero in r²SCAN."]}, "run_times": {"relaxation_and_ground_state": ["The learned potential PET-MAD, first guess at the structure, which DFT may not use (18 atoms): 9 s on 4 vCPUs (AMD EPYC).", "r²SCAN single point, 2 runs (18 atoms, 16 k-points, spin-polarised): 72 to 79 s each on 4 vCPUs (Intel Xeon).", "r²SCAN single point, 6 runs (light settings): from 17 s (18 atoms, 72 k-points) to 10 min (72 atoms, 16 k-points, spin-polarised) on 16 vCPUs (Intel Xeon), summing to 19 min.", "r²SCAN relaxation, 6 runs (spin-polarised): from 43 s (18 atoms, 3×3×3 k-mesh, 4 steps) to 15 min (36 atoms, 30 k-points, 7 steps) on 16 vCPUs (Intel Xeon), summing to 39 min.", "r²SCAN single point with band energies (18 atoms, 108 k-points, bands at 51 k-points, spin-polarised): 1.9 min on 16 vCPUs (Intel Xeon).", "Together these used 16 vCPU-hours."]}}